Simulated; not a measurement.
{"formula": "Ca2Ag3", "space_group": "R-3m", "property": "Bader charges", "method": {"name": "r²SCAN, with Bader's analysis of the density", "program": "our DFT code", "known_error": "In our tests on over 100 crystals, our DFT code's and VASP's mean charges of an element differed by 0.01 e in the median, and by about 0.3 e at most, in perchlorates, where our DFT code's match a calculation with all the electrons."}, "notes": ["Sites are numbered by element in the order of the structure's list, and are given only where an element's atoms differ by 0.05 e or more.", "A Bader charge is not an oxidation state: in a salt it's usually smaller, and in an alloy it also counts how the atoms share the space.", "Our own script averages the atoms' charges, and gives any maximum of the density on a bond between two like atoms of a non-metal or metalloid to those atoms.", "Electrons between the atoms, as in an electride, count as an atom's unless the density has a maximum there."], "caution": "The crystal's structure or ground state is in some doubt; see the notes after the results.", "structure": {"cell": {"a": 4.704, "c": 19.92}, "sites": [["Ca", "6c", 0, 0, 0.4093], ["Ag", "3a", 0, 0, 0], ["Ag", "6c", 0, 0, 0.1531]], "relaxed_in": "r²SCAN", "starting_structure": "a calculated one from the Alexandria database"}, "values": {"mean_charges_e": {"Ca": 1.37, "Ag": -0.92}, "charges_of_unlike_sites_e": {"Ag1": -1.29, "Ag2": -0.73}, "mean_basin_volumes_Å3": {"Ca": 15.8, "Ag": 31.9}}, "ground_state": {"method": "r²SCAN", "program": "our DFT code", "energy_above_hull_meV_per_atom": 78, "magnetic_order": "none"}, "notes_on_the_results": {"notes": ["The remaining notes are on the crystal's structure and ground state.", "Another structure of this formula, one from Alexandria in space group Cmce, lies 46 meV per atom below the crystal."]}, "run_times": {"this_property": ["Our DFT code, r²SCAN single point with Bader charges (5 atoms, 864 k-points): 7 s on 4 vCPUs (AMD EPYC)."]}}